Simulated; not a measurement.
{"material": "amorphous HfO₂ on InAlAs₂", "family": "amorphous insulators on silicon, germanium and other cubic channels", "design": {"channel": "InAlAs2", "host": "Hf", "guest": null, "share": 0.5, "nitrogen": 0}, "what": "one periodic stack of amorphous HfO₂ and InAlAs₂(001), with two interfaces", "formula": "Al24Hf46In24As40O104", "method": "A stack is periodic, with two abrupt interfaces on InAlAs₂(001), and has no native oxide, interlayer, hydrogen or fixed charge. Both of the channel's faces end in Al and In. The insulator has just enough extra anions to take the electrons of the faces' cut bonds. The channel is an unstrained, ordered cell of eight atoms, and not a random alloy. The insulator was melted and quenched between the faces by the learned potential PET-MAD, with every mass set to 25 u, under restraints that keep the channel whole, its back bonds free of anions, the anions apart and the film unpolarised. Then r²SCAN relaxed it for up to about eight steps at one k-point, with the channel's inner planes held, and lined up the two sides by the potentials at their atoms. The insulator's edges are medians over 6 cells of the glass alone, which PET-MAD quenched and r²SCAN relaxed. They are from PBE0 with 1/ε∞ of exact exchange, in one snapshot of PET-MAD's zero-point and 300 K vibrations. The channel's edges are HSE06's at r²SCAN's lattice, with the valence edge raised as spin–orbit coupling raises r²SCAN's. The code is our DFT code, but for the channel's lattice and spin–orbit shift and the glass's ε∞, which are VASP's.", "check_against_measurements": {"summary": "This method failed its check, against internal photoemission from one group on 12 channels and photoemission from seven groups on silicon. Between channels, a change in the insulator's conduction edge over the channel's valence edge was 0.68 eV off (root mean square), where 0.5 was allowed and predicting no change gives 0.70. A change of insulator was 0.69 eV off for electrons, against 0.64, and 0.87 for holes, against 0.92. Without silica, both were about twice as far off as predicting no change. Against internal photoemission, the conduction edges of insulators other than silica lay 0.5 eV too low on silicon, on average, and 0.5 eV too high on germanium. Barriers for holes were 0.7 eV too high on average, and Al₂O₃'s and HfO₂'s on silicon 0.9 to 2.3 eV too high. Nine of the alloy channels weren't compared, SiGe among them. The channel's gap, which the barrier for electrons subtracts, is unchecked, as are the density, the permittivity and the bonds.", "properties": {}}, "caveats": ["The potential feels no long-range field, and it sets where the ions near the interface end up, and so the interface's dipole. Melting eight pairs again in r²SCAN moved their mean barriers by up to 0.7 eV, and the standard errors leave that out.", "A stack has a gap if r²SCAN gives it over 0.3 eV at its one k-point. The others are averaged in, and the mean is unsound if they are the majority.", "By our own rule, a cell is partly crystallised if its cations' strongest Bragg peak is over half a perfect crystal's. Glassy ones have 0.15 to 0.4 of it, and some lie between.", "The hybrid's gaps of these glasses can miss those of real films by about 2 eV either way. Silica's is 9.9 eV against a measured 8.9 (Afanas'ev and Stesmans, 2000)."], "this_stack": {"electron_barrier_ev": 1.882, "hole_barrier_ev": 2.989, "r2scan_gap_at_one_k_point_ev": 1.803}, "mean_of_all_stacks": {"electron_barrier_ev": 1.93, "hole_barrier_ev": 2.941, "percent_with_a_gap": 100.0}, "partly_crystallised": false, "strongest_bragg_peak_of_the_cations": 0.2, "mean_atom_of_the_channel_faces": {"bonds_to_insulator_anions": 2.25, "bonds_to_insulator_cations": 0.125, "bonds_along_the_face": 0.0, "share_with_under_four_bonds": 0.0}, "largest_force_left_ev_angstrom": 0.595, "quench_ps": 14.1, "structure_from_learned_potential": {"lattice_angstrom": [[11.771, 0.0, 0.0], [0.0, 11.771, 0.0], [0.0, 0.0, 31.326]], "sites_fractional": [["Al", 0.0122, 0.0172, 0.4692], ["In", 0.2119, 0.2296, 0.4747], ["Al", 0.9615, 0.495, 0.472], ["In", 0.2806, 0.7828, 0.4707], ["Al", 0.4935, 0.996, 0.4779], ["In", 0.7647, 0.2617, 0.4615], ["Al", 0.51, 0.5012, 0.4625], ["In", 0.7406, 0.7364, 0.4696], ["As", 0.1056, 0.3812, 0.4275], ["As", 0.3825, 0.1301, 0.4302], ["As", 0.1184, 0.8782, 0.4245], ["As", 0.3857, 0.6326, 0.4228], ["As", 0.6161, 0.3709, 0.4171], ["As", 0.8921, 0.1258, 0.4188], ["As", 0.6138, 0.8807, 0.4266], ["As", 0.8839, 0.6308, 0.4201], ["Al", 0.004, 0.2561, 0.3754], ["In", 0.2538, 0.0047, 0.3774], ["Al", 0.0053, 0.7553, 0.3759], ["In", 0.2473, 0.4998, 0.3784], ["Al", 0.4943, 0.2449, 0.3763], ["In", 0.7501, 0.9991, 0.3762], ["Al", 0.5024, 0.7534, 0.3762], ["In", 0.7512, 0.5019, 0.3737], ["As", 0.1142, 0.125, 0.3288], ["As", 0.3858, 0.375, 0.3288], ["As", 0.1142, 0.625, 0.3288], ["As", 0.3858, 0.875, 0.3288], ["As", 0.6142, 0.125, 0.3288], ["As", 0.8858, 0.375, 0.3288], ["As", 0.6142, 0.625, 0.3288], ["As", 0.8858, 0.875, 0.3288], ["Al", 0.0, 0.0, 0.2818], ["In", 0.25, 0.25, 0.2818], ["Al", 0.0, 0.5, 0.2818], ["In", 0.25, 0.75, 0.2818], ["Al", 0.5, 0.0, 0.2818], ["In", 0.75, 0.25, 0.2818], ["Al", 0.5, 0.5, 0.2818], ["In", 0.75, 0.75, 0.2818], ["As", 0.1142, 0.375, 0.2348], ["As", 0.3858, 0.125, 0.2348], ["As", 0.1142, 0.875, 0.2348], ["As", 0.3858, 0.625, 0.2348], ["As", 0.6142, 0.375, 0.2348], ["As", 0.8858, 0.125, 0.2348], ["As", 0.6142, 0.875, 0.2348], ["As", 0.8858, 0.625, 0.2348], ["Al", 0.0, 0.25, 0.1879], ["In", 0.25, 0.0, 0.1879], ["Al", 0.0, 0.75, 0.1879], ["In", 0.25, 0.5, 0.1879], ["Al", 0.5, 0.25, 0.1879], ["In", 0.75, 0.0, 0.1879], ["Al", 0.5, 0.75, 0.1879], ["In", 0.75, 0.5, 0.1879], ["As", 0.1142, 0.125, 0.1409], ["As", 0.3858, 0.375, 0.1409], ["As", 0.1142, 0.625, 0.1409], ["As", 0.3858, 0.875, 0.1409], ["As", 0.6142, 0.125, 0.1409], ["As", 0.8858, 0.375, 0.1409], ["As", 0.6142, 0.625, 0.1409], ["As", 0.8858, 0.875, 0.1409], ["Al", 0.0046, 0.9951, 0.0951], ["In", 0.248, 0.2559, 0.0921], ["Al", 0.9929, 0.5075, 0.0923], ["In", 0.2479, 0.7532, 0.0956], ["Al", 0.5112, 0.9907, 0.0945], ["In", 0.7466, 0.252, 0.0917], ["Al", 0.4997, 0.4975, 0.0935], ["In", 0.7479, 0.7489, 0.0898], ["As", 0.117, 0.393, 0.042], ["As", 0.3993, 0.1238, 0.0533], ["As", 0.1042, 0.8616, 0.0484], ["As", 0.3899, 0.6322, 0.0486], ["As", 0.5971, 0.37, 0.0433], ["As", 0.8984, 0.1264, 0.0503], ["As", 0.6063, 0.8673, 0.0396], ["As", 0.8889, 0.6313, 0.0407], ["Al", 0.9828, 0.2756, 0.0021], ["In", 0.263, 0.9856, 0.0183], ["Al", 0.9885, 0.7777, 0.9755], ["In", 0.2212, 0.5671, 0.0003], ["Al", 0.5193, 0.2039, 0.9959], ["In", 0.7662, 0.99, 0.0043], ["Al", 0.4538, 0.7495, 0.9859], ["In", 0.7572, 0.4806, 0.0039], ["O", 0.2878, 0.2228, 0.7532], ["O", 0.763, 0.5099, 0.5639], ["O", 0.5099, 0.5017, 0.5778], ["O", 0.0788, 0.9757, 0.5874], ["O", 0.213, 0.2542, 0.8968], ["O", 0.0138, 0.216, 0.952], ["O", 0.5417, 0.1803, 0.7899], ["O", 0.8396, 0.0644, 0.9406], ["O", 0.4302, 0.1067, 0.8706], ["O", 0.9787, 0.464, 0.5906], ["Hf", 0.7221, 0.6629, 0.9162], ["Hf", 0.0137, 0.0309, 0.9451], ["O", 0.1323, 0.4106, 0.8323], ["O", 0.6633, 0.0496, 0.8488], ["Hf", 0.5746, 0.1868, 0.8556], ["O", 0.2473, 0.2985, 0.5343], ["O", 0.2027, 0.7556, 0.5267], ["O", 0.3371, 0.9545, 0.6938], ["Hf", 0.6903, 0.7075, 0.736], ["Hf", 0.4585, 0.8967, 0.5663], ["Hf", 0.005, 0.1046, 0.7151], ["O", 0.3412, 0.6653, 0.9524], ["O", 0.0371, 0.4515, 0.9109], ["O", 0.9307, 0.9462, 0.6959], ["O", 0.5175, 0.2513, 0.5795], ["O", 0.3389, 0.524, 0.8808], ["O", 0.6914, 0.5821, 0.7815], ["O", 0.8716, 0.6264, 0.6352], ["Hf", 0.3002, 0.7944, 0.6708], ["O", 0.6528, 0.602, 0.6902], ["O", 0.9925, 0.2652, 0.5564], ["Hf", 0.3994, 0.3673, 0.5549], ["Hf", 0.1482, 0.3336, 0.5876], ["O", 0.2695, 0.8311, 0.8129], ["O", 0.04, 0.7623, 0.7619], ["Hf", 0.2443, 0.8154, 0.9293], ["O", 0.6357, 0.1422, 0.6412], ["O", 0.4212, 0.2024, 0.9551], ["O", 0.0066, 0.7468, 0.5933], ["Hf", 0.942, 0.7765, 0.659], ["O", 0.3563, 0.8672, 0.9776], ["O", 0.9801, 0.5836, 0.5153], ["O", 0.3813, 0.3466, 0.6947], ["O", 0.4069, 0.5926, 0.6586], ["O", 0.9248, 0.9865, 0.512], ["O", 0.5843, 0.5859, 0.8693], ["Hf", 0.7529, 0.2783, 0.6684], ["Hf", 0.2814, 0.0502, 0.7485], ["O", 0.8029, 0.5752, 0.8685], ["O", 0.7305, 0.952, 0.7719], ["Hf", 0.3669, 0.9523, 0.8445], ["O", 0.6553, 0.2644, 0.9047], ["O", 0.8183, 0.0681, 0.5883], ["O", 0.7626, 0.7173, 0.5373], ["O", 0.1403, 0.1714, 0.6011], ["O", 0.8229, 0.8575, 0.6291], ["O", 0.1208, 0.0055, 0.75], ["O", 0.2801, 0.4917, 0.5734], ["O", 0.6522, 0.9706, 0.6927], ["O", 0.592, 0.3622, 0.6608], ["Hf", 0.9815, 0.0862, 0.5579], ["Hf", 0.0248, 0.6141, 0.907], ["O", 0.0188, 0.2314, 0.8258], ["O", 0.3238, 0.3114, 0.6149], ["O", 0.8669, 0.2912, 0.8939], ["Hf", 0.5553, 0.5044, 0.8106], ["O", 0.4437, 0.8375, 0.6379], ["O", 0.7174, 0.2026, 0.726], ["O", 0.2825, 0.72, 0.7282], ["O", 0.1617, 0.7118, 0.8848], ["O", 0.9304, 0.0638, 0.7707], ["O", 0.7981, 0.7662, 0.7961], ["O", 0.2988, 0.9368, 0.5824], ["O", 0.4926, 0.7234, 0.5635], ["O", 0.5357, 0.4401, 0.7472], ["O", 0.8924, 0.6925, 0.9378], ["Hf", 0.2779, 0.4928, 0.8255], ["Hf", 0.4055, 0.7723, 0.7757], ["Hf", 0.378, 0.6102, 0.5971], ["O", 0.6532, 0.1506, 0.9833], ["O", 0.8652, 0.392, 0.4893], ["Hf", 0.442, 0.648, 0.8985], ["O", 0.386, 0.0945, 0.6318], ["O", 0.7638, 0.2869, 0.6039], ["O", 0.251, 0.712, 0.6155], ["Hf", 0.7797, 0.216, 0.946], ["Hf", 0.846, 0.3551, 0.5559], ["O", 0.9145, 0.9052, 0.9837], ["Hf", 0.1998, 0.3153, 0.7035], ["O", 0.2362, 0.0567, 0.8162], ["Hf", 0.526, 0.4987, 0.6877], ["O", 0.7202, 0.806, 0.8842], ["O", 0.1179, 0.3856, 0.6521], ["O", 0.1034, 0.6666, 0.9651], ["O", 0.409, 0.9632, 0.7754], ["Hf", 0.299, 0.1335, 0.922], ["O", 0.5549, 0.0389, 0.5263], ["O", 0.6097, 0.5924, 0.4883], ["O", 0.099, 0.1088, 0.4988], ["O", 0.848, 0.3296, 0.9882], ["O", 0.8812, 0.1484, 0.6695], ["Hf", 0.9725, 0.4966, 0.6543], ["Hf", 0.0632, 0.065, 0.82], ["O", 0.5805, 0.9744, 0.6013], ["O", 0.4088, 0.8885, 0.5006], ["Hf", 0.6532, 0.1376, 0.573], ["Hf", 0.9003, 0.6312, 0.5668], ["Hf", 0.6794, 0.8861, 0.8322], ["O", 1.0, 0.9027, 0.8219], ["O", 0.8595, 0.4023, 0.6813], ["Hf", 0.4453, 0.289, 0.7547], ["O", 0.8418, 0.7598, 0.7141], ["O", 0.185, 0.0729, 0.9661], ["Hf", 0.7872, 0.0078, 0.6501], ["Hf", 0.0185, 0.3745, 0.7877], ["O", 0.0586, 0.6348, 0.6805], ["O", 0.486, 0.1389, 0.7088], ["O", 0.1907, 0.6243, 0.8002], ["O", 0.9889, 0.6563, 0.8441], ["O", 0.0399, 0.0791, 0.8846], ["Hf", 0.8615, 0.5957, 0.808], ["Hf", 0.5007, 0.9881, 0.6618], ["O", 0.5361, 0.772, 0.7362], ["O", 0.5194, 0.8445, 0.8245], ["O", 0.0454, 0.2688, 0.7353], ["O", 0.4219, 0.6165, 0.8033], ["O", 0.0812, 0.8699, 0.9393], ["Hf", 0.6273, 0.6067, 0.55], ["O", 0.1718, 0.137, 0.6854], ["O", 0.1562, 0.8788, 0.6526], ["O", 0.6292, 0.3626, 0.8347], ["Hf", 0.631, 0.0793, 0.7465], ["O", 0.74, 0.2295, 0.5262], ["Hf", 0.9047, 0.8844, 0.7624], ["Hf", 0.4603, 0.2462, 0.6442], ["Hf", 0.215, 0.042, 0.6304], ["O", 0.4044, 0.3859, 0.8068], ["O", 0.3816, 0.7991, 0.8852], ["Hf", 0.7563, 0.4067, 0.8769], ["Hf", 0.1558, 0.8201, 0.5798], ["Hf", 0.113, 0.7684, 0.825], ["O", 0.441, 0.4124, 0.4969], ["O", 0.8695, 0.4202, 0.8188], ["O", 0.9765, 0.5375, 0.7627], ["O", 0.2658, 0.9693, 0.8972], ["O", 0.7262, 0.4891, 0.9357], ["O", 0.1777, 0.45, 0.7424], ["Hf", 0.049, 0.2876, 0.8902], ["O", 0.5606, 0.696, 0.9473], ["Hf", 0.1234, 0.6201, 0.7406]]}, "structure_after_r2scan": {"lattice_angstrom": [[11.771, 0.0, 0.0], [0.0, 11.771, 0.0], [0.0, 0.0, 31.326]], "sites_fractional": [["Al", 0.007, 0.0138, 0.4698], ["In", 0.2028, 0.2265, 0.4722], ["Al", 0.9589, 0.4983, 0.473], ["In", 0.2849, 0.7757, 0.4782], ["Al", 0.4888, 0.999, 0.478], ["In", 0.7657, 0.2669, 0.4604], ["Al", 0.5065, 0.502, 0.4607], ["In", 0.7361, 0.7373, 0.4691], ["As", 0.1, 0.3819, 0.4268], ["As", 0.3787, 0.1315, 0.4303], ["As", 0.1195, 0.8696, 0.4298], ["As", 0.3819, 0.6354, 0.4231], ["As", 0.6149, 0.3716, 0.4166], ["As", 0.8911, 0.1258, 0.4193], ["As", 0.6112, 0.8831, 0.4273], ["As", 0.8805, 0.6321, 0.4208], ["Al", 0.0023, 0.2554, 0.3749], ["In", 0.2511, 0.9996, 0.3789], ["Al", 0.0049, 0.7537, 0.3766], ["In", 0.2461, 0.4989, 0.3784], ["Al", 0.4932, 0.2447, 0.3759], ["In", 0.7491, 0.9989, 0.3761], ["Al", 0.5011, 0.7542, 0.3764], ["In", 0.7513, 0.5019, 0.3734], ["As", 0.1142, 0.125, 0.3288], ["As", 0.3858, 0.375, 0.3288], ["As", 0.1142, 0.625, 0.3288], ["As", 0.3858, 0.875, 0.3288], ["As", 0.6142, 0.125, 0.3288], ["As", 0.8858, 0.375, 0.3288], ["As", 0.6142, 0.625, 0.3288], ["As", 0.8858, 0.875, 0.3288], ["Al", 0.0, 0.0, 0.2818], ["In", 0.25, 0.25, 0.2818], ["Al", 0.0, 0.5, 0.2818], ["In", 0.25, 0.75, 0.2818], ["Al", 0.5, 0.0, 0.2818], ["In", 0.75, 0.25, 0.2818], ["Al", 0.5, 0.5, 0.2818], ["In", 0.75, 0.75, 0.2818], ["As", 0.1142, 0.375, 0.2348], ["As", 0.3858, 0.125, 0.2348], ["As", 0.1142, 0.875, 0.2348], ["As", 0.3858, 0.625, 0.2348], ["As", 0.6142, 0.375, 0.2348], ["As", 0.8858, 0.125, 0.2348], ["As", 0.6142, 0.875, 0.2348], ["As", 0.8858, 0.625, 0.2348], ["Al", 0.0, 0.25, 0.1879], ["In", 0.25, 0.0, 0.1879], ["Al", 0.0, 0.75, 0.1879], ["In", 0.25, 0.5, 0.1879], ["Al", 0.5, 0.25, 0.1879], ["In", 0.75, 0.0, 0.1879], ["Al", 0.5, 0.75, 0.1879], ["In", 0.75, 0.5, 0.1879], ["As", 0.1142, 0.125, 0.1409], ["As", 0.3858, 0.375, 0.1409], ["As", 0.1142, 0.625, 0.1409], ["As", 0.3858, 0.875, 0.1409], ["As", 0.6142, 0.125, 0.1409], ["As", 0.8858, 0.375, 0.1409], ["As", 0.6142, 0.625, 0.1409], ["As", 0.8858, 0.875, 0.1409], ["Al", 0.0049, 0.9942, 0.0947], ["In", 0.2485, 0.2545, 0.0924], ["Al", 0.9943, 0.506, 0.0915], ["In", 0.2496, 0.7513, 0.0952], ["Al", 0.5108, 0.9896, 0.0942], ["In", 0.7467, 0.252, 0.092], ["Al", 0.4991, 0.498, 0.0933], ["In", 0.7485, 0.7483, 0.0895], ["As", 0.1168, 0.3882, 0.0415], ["As", 0.397, 0.1216, 0.0535], ["As", 0.1014, 0.8565, 0.0487], ["As", 0.3893, 0.63, 0.0472], ["As", 0.5967, 0.3684, 0.0439], ["As", 0.8961, 0.1252, 0.0505], ["As", 0.6045, 0.8644, 0.0393], ["As", 0.8888, 0.6302, 0.0401], ["Al", 0.9808, 0.2712, 0.0016], ["In", 0.2594, 0.9823, 0.0187], ["Al", 0.9845, 0.7753, 0.9755], ["In", 0.2191, 0.5623, 0.9998], ["Al", 0.5177, 0.205, 0.9972], ["In", 0.7643, 0.9894, 0.0044], ["Al", 0.4477, 0.7424, 0.9832], ["In", 0.7564, 0.4776, 0.0032], ["O", 0.2753, 0.2179, 0.753], ["O", 0.7534, 0.5142, 0.5651], ["O", 0.4862, 0.5136, 0.5702], ["O", 0.0679, 0.9724, 0.5899], ["O", 0.2072, 0.2517, 0.8983], ["O", 0.0078, 0.2118, 0.9511], ["O", 0.5211, 0.1931, 0.7904], ["O", 0.8354, 0.0616, 0.9392], ["O", 0.4319, 0.1002, 0.8743], ["O", 0.9687, 0.4619, 0.5893], ["Hf", 0.7144, 0.6569, 0.9147], ["Hf", 0.0101, 0.0284, 0.943], ["O", 0.1201, 0.4, 0.8328], ["O", 0.6512, 0.0484, 0.8292], ["Hf", 0.5676, 0.1835, 0.8521], ["O", 0.2266, 0.3095, 0.5296], ["O", 0.2584, 0.7351, 0.5437], ["O", 0.3526, 0.9278, 0.7072], ["Hf", 0.6762, 0.7232, 0.742], ["Hf", 0.4586, 0.9075, 0.5672], ["Hf", 0.9946, 0.0889, 0.7116], ["O", 0.3375, 0.663, 0.9497], ["O", 0.0362, 0.449, 0.9113], ["O", 0.9628, 0.9177, 0.6988], ["O", 0.5016, 0.2648, 0.5744], ["O", 0.3294, 0.5142, 0.8836], ["O", 0.6826, 0.5835, 0.7823], ["O", 0.8601, 0.6203, 0.6335], ["Hf", 0.3206, 0.7774, 0.6727], ["O", 0.6649, 0.612, 0.6942], ["O", 0.9722, 0.2652, 0.5552], ["Hf", 0.3799, 0.3777, 0.549], ["Hf", 0.1307, 0.3413, 0.5835], ["O", 0.2621, 0.8323, 0.8101], ["O", 0.0367, 0.7485, 0.7622], ["Hf", 0.2396, 0.8107, 0.9293], ["O", 0.5985, 0.1608, 0.6426], ["O", 0.4152, 0.207, 0.9578], ["O", 0.0054, 0.7462, 0.5951], ["Hf", 0.9264, 0.7652, 0.6618], ["O", 0.351, 0.8618, 0.9779], ["O", 0.9818, 0.588, 0.5161], ["O", 0.358, 0.3316, 0.6912], ["O", 0.4175, 0.6197, 0.6505], ["O", 0.9207, 0.9813, 0.5126], ["O", 0.5796, 0.5784, 0.8696], ["Hf", 0.7298, 0.2718, 0.6706], ["Hf", 0.2966, 0.0449, 0.7539], ["O", 0.7961, 0.5703, 0.8675], ["O", 0.7202, 0.9204, 0.7643], ["Hf", 0.3534, 0.9554, 0.8483], ["O", 0.657, 0.2501, 0.9008], ["O", 0.803, 0.0732, 0.5846], ["O", 0.7604, 0.7194, 0.5367], ["O", 0.1266, 0.1746, 0.5929], ["O", 0.8098, 0.8537, 0.6326], ["O", 0.1277, 0.0243, 0.7517], ["O", 0.2593, 0.4972, 0.5698], ["O", 0.6354, 0.9789, 0.6936], ["O", 0.5759, 0.3794, 0.6625], ["Hf", 0.9767, 0.0867, 0.5569], ["Hf", 0.0211, 0.6108, 0.9071], ["O", 0.0098, 0.2233, 0.8243], ["O", 0.3054, 0.3168, 0.6084], ["O", 0.8651, 0.293, 0.8943], ["Hf", 0.5458, 0.5042, 0.809], ["O", 0.4345, 0.859, 0.6341], ["O", 0.6866, 0.2036, 0.7288], ["O", 0.274, 0.6998, 0.7285], ["O", 0.159, 0.7093, 0.884], ["O", 0.9219, 0.0485, 0.7682], ["O", 0.8018, 0.7589, 0.7995], ["O", 0.2951, 0.9534, 0.5772], ["O", 0.4987, 0.7376, 0.5638], ["O", 0.5085, 0.4563, 0.7444], ["O", 0.8879, 0.6886, 0.9376], ["Hf", 0.2675, 0.4836, 0.8284], ["Hf", 0.401, 0.7653, 0.7777], ["Hf", 0.3533, 0.6275, 0.5862], ["O", 0.6509, 0.1517, 0.9832], ["O", 0.859, 0.3987, 0.4907], ["Hf", 0.4344, 0.6432, 0.894], ["O", 0.3711, 0.1086, 0.6378], ["O", 0.7449, 0.2853, 0.6046], ["O", 0.2335, 0.6981, 0.6244], ["Hf", 0.7787, 0.2137, 0.9453], ["Hf", 0.8294, 0.3575, 0.5563], ["O", 0.9121, 0.9042, 0.9835], ["Hf", 0.1811, 0.3014, 0.7012], ["O", 0.2362, 0.0564, 0.8194], ["Hf", 0.5281, 0.53, 0.6869], ["O", 0.7125, 0.806, 0.8854], ["O", 0.1026, 0.3799, 0.6505], ["O", 0.1013, 0.6643, 0.965], ["O", 0.4261, 0.9603, 0.7867], ["Hf", 0.2945, 0.1353, 0.925], ["O", 0.5441, 0.0441, 0.528], ["O", 0.6033, 0.593, 0.4883], ["O", 0.0918, 0.1072, 0.4998], ["O", 0.8466, 0.3273, 0.9886], ["O", 0.8465, 0.1235, 0.6721], ["Hf", 0.9574, 0.4883, 0.6535], ["Hf", 0.0589, 0.0605, 0.8166], ["O", 0.5893, 0.9846, 0.6044], ["O", 0.4081, 0.8908, 0.5014], ["Hf", 0.6389, 0.1527, 0.5711], ["Hf", 0.8949, 0.634, 0.5663], ["Hf", 0.6863, 0.8737, 0.8296], ["O", 0.0017, 0.8965, 0.8202], ["O", 0.8461, 0.3898, 0.6803], ["Hf", 0.429, 0.2943, 0.7515], ["O", 0.8321, 0.7509, 0.7165], ["O", 0.1791, 0.0756, 0.9681], ["Hf", 0.7479, 0.0012, 0.6402], ["Hf", 0.0098, 0.3654, 0.7854], ["O", 0.0395, 0.6242, 0.682], ["O", 0.4623, 0.117, 0.7202], ["O", 0.1833, 0.6122, 0.8005], ["O", 0.9838, 0.6486, 0.8444], ["O", 0.0364, 0.0711, 0.8826], ["Hf", 0.8567, 0.5878, 0.8072], ["Hf", 0.4834, 0.0017, 0.6668], ["O", 0.5054, 0.7355, 0.7284], ["O", 0.5494, 0.7965, 0.813], ["O", 0.0284, 0.2557, 0.7339], ["O", 0.4091, 0.6161, 0.812], ["O", 0.0794, 0.8664, 0.9405], ["Hf", 0.6185, 0.6133, 0.5496], ["O", 0.1465, 0.1349, 0.6782], ["O", 0.1898, 0.8877, 0.6491], ["O", 0.617, 0.3632, 0.8343], ["Hf", 0.6158, 0.0721, 0.7538], ["O", 0.7222, 0.2402, 0.5246], ["Hf", 0.9066, 0.8719, 0.7607], ["Hf", 0.4458, 0.2665, 0.638], ["Hf", 0.208, 0.0529, 0.6237], ["O", 0.3921, 0.3855, 0.8055], ["O", 0.3813, 0.801, 0.882], ["Hf", 0.7499, 0.4021, 0.8752], ["Hf", 0.1581, 0.8205, 0.588], ["Hf", 0.1089, 0.7586, 0.8236], ["O", 0.425, 0.4125, 0.4908], ["O", 0.8606, 0.4119, 0.8184], ["O", 0.9697, 0.5282, 0.7631], ["O", 0.2591, 0.9694, 0.9014], ["O", 0.7212, 0.4836, 0.9353], ["O", 0.1614, 0.4355, 0.7418], ["Hf", 0.0443, 0.2867, 0.8878], ["O", 0.5534, 0.6918, 0.9446], ["Hf", 0.121, 0.6083, 0.7392]]}, "definitions": "The barrier for holes is the channel's valence edge less the insulator's, and that for electrons is the insulator's conduction edge less the channel's. By our own rule, the glass's valence edge passes over one filled level for every 20 anions, which in oxides usually puts it 0.2 to 0.7 eV under the highest, and with nitrogen can put it further. Its conduction edge passes over up to as many empty levels that are spread over fewer than ten atoms.", "run_times": ["r²SCAN and HSE06 on the channel's crystal in our DFT code (8 atoms): 322 s on 16 vCPUs (Intel Xeon).", "melt, quench and vibrations of the glass with PET-MAD, 6 runs (99 atoms): 858 to 1,550 s each on 4 vCPUs (AMD EPYC, Intel Xeon).", "r²SCAN relaxation of the glass in our DFT code, 6 runs (99 atoms): 121 to 575 s each on 16 vCPUs (AMD EPYC, Intel Xeon).", "levels of the glass in our DFT code, once with HSE06 and twice with dielectric-dependent PBE0, 6 runs (99 atoms): 457 to 883 s each on 16 vCPUs (AMD EPYC, Intel Xeon).", "melt and quench of the insulator on the channel with PET-MAD, 10 runs (238 atoms): 552 to 1,368 s each on 16 vCPUs (AMD EPYC, Intel Xeon).", "r²SCAN relaxation of the stack in our DFT code, 10 runs (238 atoms): 371 to 813 s each on 16 vCPUs (AMD EPYC, Intel Xeon)."]}